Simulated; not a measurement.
{"formula": "Tl2IrBr2F4", "space_group": "C2/m", "property": "Mössbauer parameters", "of": {"nucleus": "193Ir"}, "method": {"name": "r²SCAN+rVV10", "program": "dft", "known_error": "These runs use the DFT code's usual PAW data, as the ground state did."}, "notes": ["The hyperfine field rests on the calculated magnetic order, leaves out its orbital and dipolar parts, which can be as large, and isn't given as a value. It has hardly been tested at this nucleus, and may be several times off.", "Spin–orbit coupling is left out, which can move the gradients at and beside Tl and Ir. In our tests it moved some heavy elements' by next to nothing, and Bi's in Bi₂Se₃ by over half.", "The gradients are those of the magnetic state, whose order, uneven filling of the orbitals or slight distortion can give a site a gradient or an asymmetry that the structure's symmetry forbids.", "The gradient at Ir depends on how its open d shell is filled, which spin–orbit coupling, left out here, can change. In our tests on four salts of Fe with nearly degenerate d orbitals, the splittings were mostly 1.6 to 3 times too large.", "The remaining notes are on the crystal's structure and ground state.", "Without a U, the gap in r²SCAN+rVV10 of a compound with moments on an open d shell can be several times too narrow.", "The magnetic orders were compared without spin–orbit coupling, which is strong on Ir, and can change which is lowest.", "r²SCAN+rVV10 can choose the wrong magnetic order, or give one to a crystal that really has none."], "caution": "The crystal's structure or ground state is in some doubt; see the notes after the results.", "values": {"sites": {"Ir": {"isomer_shift_mm_per_s": -1.28, "quadrupole_splitting_mm_per_s": -5.52, "Vzz_1e21_V_per_m2": -35.6, "asymmetry": 0.15, "Vzz_axis": "at 90° to its shortest bond (to F)", "contact_hyperfine_field_T": null}}}, "structure": {"cell": {"a": 11.644, "b": 6.371, "c": 5.015, "beta": 91.93}, "sites": [["Tl", "4i", 0.3707, 0, 0.2901], ["Ir", "2a", 0, 0, 0], ["Br", "4i", 0.1878, 0, 0.78], ["F", "8j", 0.0589, 0.2229, 0.2291]], "relaxed_in": "r²SCAN+rVV10", "starting_structure": "a calculated one from the Alexandria database"}, "ground_state": {"method": "r²SCAN+rVV10", "program": "dft", "energy_above_hull_meV_per_atom": 44, "magnetic_order": "ferromagnetic", "kind_of_order_is_decided_in_this_method": false}, "notes_on_the_results": {"notes": ["The parameters are for atoms at rest. Velocities are for the γ ray of 73 keV. The splitting has the sign of eQVzz, for the ground level's tabulated quadrupole moment Q of +751 mb (Stone, IAEA, INDC(NDS)-0833, 2021).", "At Ir the calculation gives a contact hyperfine field of −46.9 T, counted as positive along the crystal's net spin moment.", "By Löwdin's projections in the DFT code, Ir's d orbitals hold 6.97 electrons, and dxy + dx²−y² − (dxz + dyz)/2 − dz² is −0.88, with z along the axis of Vzz. These counts move charge from anions to cations, so they compare only between sites with like neighbours, and to about 0.03 electron. A positive imbalance makes Vzz more positive, but uneven p orbitals, which aren't counted, often outweigh it.", "The isomer shift is against Ir metal, from the density at the nucleus by a straight line that is fitted to the measured shifts of 7 sites. So few sites make the known error itself unsure, and five of them are complex ions, which we calculated in salts of our own choice.", "The remaining notes are on the crystal's structure and ground state.", "The magnetic order is undecided, since the lowest states are too close to rank with confidence.", "The gap depends on the order: in r²SCAN+rVV10 and on the same k-points, another state, with opposed spins and no net moment, has a gap that is 0.10 eV wider.", "We don't give the band gap with spin–orbit coupling, which is in doubt."]}, "run_times": {"this_property": ["r²SCAN+rVV10 single point with electric field gradients (9 atoms, 256 k-points, spin-polarised): 60 s on 4 vCPUs (Intel Xeon).", "r²SCAN+rVV10 single point (9 atoms, 256 k-points, spin-polarised): 26 s on 16 vCPUs (Intel Xeon).", "Together these used 11 vCPU-minutes."]}}